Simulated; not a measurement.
{"material": "amorphous B₅₆La₃₇Si₇ oxynitride with 30% N", "nominal_atomic_percent": {"B": 23.99, "La": 15.85, "N": 17.15, "O": 40.02, "Si": 3.0}, "how_its_cells_were_made": "The learned potential PET-MAD-S 1.6 cooled 6 melts of about 98 atoms (starting temperature 3700 to 4400 K) at 100 to 120 K/ps, with its pressure corrected to DFT's, to 45% of their starting temperature, and then to 300 K in a few ps. VASP, in r²SCAN+rVV10 without spin, then relaxed each glass's atoms and volume at 0 K. Springs kept the hot anions from pairing. So fast a quench leaves more disorder than a real glass has, and the composition may really crystallise or unmix.", "caution": "Some of these results are doubtful; see the notes after them.", "cell": "Number 3 of 6. One cell's values scatter about the glass's.", "atoms_in_the_cell": {"B": 23, "La": 15, "N": 16, "O": 39, "Si": 3}, "structure": {"method": "A learned potential's quench, last relaxed in r²SCAN+rVV10 by our DFT code.", "cubic_cell_side_angstrom": 10.671, "positions_angstrom": {"B": [[5.3, 10.44, 2.52], [9.0, 10.61, 3.19], [3.07, 7.21, 4.01], [8.19, 5.29, 2.79], [10.58, 10.31, 1.5], [5.63, 9.26, 6.73], [3.21, 1.18, 2.87], [9.72, 7.0, 1.97], [0.13, 10.18, 7.16], [1.0, 6.75, 8.47], [9.79, 5.7, 5.49], [10.02, 4.03, 3.72], [5.87, 5.07, 2.36], [1.41, 7.19, 2.05], [3.84, 1.66, 7.38], [10.4, 2.04, 3.07], [2.1, 0.35, 8.52], [5.59, 7.73, 9.71], [5.52, 2.2, 5.58], [4.33, 3.81, 8.48], [10.42, 10.4, 9.61], [1.79, 4.7, 7.28], [0.19, 7.42, 10.57]], "La": [[4.09, 6.84, 6.88], [0.6, 2.38, 6.17], [7.24, 9.55, 0.54], [7.16, 2.52, 3.34], [8.45, 7.6, 7.92], [7.02, 4.45, 6.53], [3.66, 6.1, 0.46], [6.44, 7.47, 3.97], [5.64, 2.44, 0.0], [2.7, 9.54, 1.0], [2.85, 4.07, 3.58], [1.62, 2.95, 10.51], [7.81, 0.75, 7.78], [3.21, 10.24, 5.49], [10.64, 8.69, 4.54]], "N": [[4.5, 9.35, 7.61], [3.0, 10.67, 9.58], [9.2, 4.25, 2.5], [4.78, 8.73, 10.41], [0.62, 10.63, 8.46], [9.84, 3.65, 10.22], [0.42, 3.1, 3.78], [1.43, 7.43, 0.6], [2.73, 7.24, 2.63], [9.46, 4.54, 4.99], [1.92, 6.08, 7.79], [0.06, 7.43, 9.13], [9.46, 1.18, 3.75], [6.94, 4.94, 3.36], [0.18, 6.98, 2.79], [2.57, 1.09, 7.38]], "O": [[5.93, 0.27, 9.49], [5.81, 9.2, 2.49], [8.47, 9.53, 3.81], [3.99, 4.13, 9.76], [3.04, 1.59, 1.6], [7.31, 3.03, 8.95], [4.08, 6.36, 4.47], [5.26, 8.93, 5.42], [9.65, 7.4, 0.64], [4.41, 2.39, 8.39], [0.41, 10.41, 0.19], [6.87, 2.01, 5.81], [1.44, 3.68, 8.11], [0.78, 10.03, 2.48], [4.01, 10.62, 3.05], [6.72, 6.61, 6.24], [5.14, 3.1, 4.68], [8.45, 6.63, 2.51], [6.98, 7.84, 9.72], [9.23, 10.4, 1.75], [2.0, 4.42, 5.94], [10.46, 2.14, 1.63], [5.0, 6.67, 9.12], [5.57, 6.31, 1.89], [7.8, 2.55, 1.05], [9.07, 10.25, 9.57], [9.4, 2.6, 7.62], [6.94, 9.41, 7.07], [2.25, 4.4, 1.34], [2.73, 1.64, 4.04], [0.87, 10.39, 6.0], [4.65, 1.39, 6.28], [5.97, 0.81, 1.94], [8.63, 5.11, 8.09], [9.94, 6.87, 5.98], [5.2, 3.94, 1.93], [9.59, 9.6, 6.96], [2.42, 8.02, 4.97], [4.71, 4.53, 7.42]], "Si": [[9.29, 3.21, 1.05], [8.88, 3.65, 8.83], [4.54, 9.96, 9.21]]}}, "density": {"method": "The volume that VASP's r²SCAN+rVV10 gave after the learned potential's quench.", "known_error": "It was 4% from the measured density (root mean square) in 45 oxide glasses and dense films.", "g_per_cm3": 4.46}, "thermal_conductivity": {"method": "Calculated by the harmonic theory of Allen and Feldman, in r²SCAN+rVV10 without spin, by our plane-wave PAW DFT code. That relaxed the cell's atoms again at its volume, to 0.003 eV/Å, and found its force constants by perturbation theory, at 500 eV and Γ. They were interpolated to 4×4×4 wavevectors, with the long-ranged forces of the Born charges. A mode's diffusivity sums its couplings to the others by the heat flux, and we gave that sum's delta function a Gaussian's standard deviation of 1.5 meV, which is four spacings of the lower half of the modes. The modes have Bose–Einstein statistics, and the structure is frozen at every temperature. Anharmonicity, the long free paths of sound waves, any electrons' heat and a film's interfaces are left out.", "known_error": "It usually reads low, and it failed its check on films. For about 55 bulk oxide glasses at room temperature, it gave a median 0.8 of the measured value, and 0.65 to 1.1 for eight in ten. About a quarter of those were measured as diffusivities, which we multiplied by our own heat capacities. For 19 oxide and nitride films the median was 0.8 too, but that range was 0.5 to 1.6, and it predicted the changes between one laboratory's films no better than assuming none. In–Zn and In–Ga–Zn oxides read 0.45 to 0.75, and no oxide of Hf or Zr could be checked. Other temperatures are nearly unchecked, and the cold values can be much lower still, as Si₃N₄'s was at 100 K.", "at_300_k_w_per_m_k": 0.548, "along_x_y_and_z_at_300_k_w_per_m_k": [0.548, 0.481, 0.614], "by_temperature_w_per_m_k": {"100 K": 0.351, "150 K": 0.436, "200 K": 0.487, "250 K": 0.522, "300 K": 0.548, "400 K": 0.585, "500 K": 0.611, "600 K": 0.629}}, "dielectric_response": {"method": "Perturbation theory in r²SCAN+rVV10 by our DFT code, on a shifted 2×2×2 mesh, with the ions' part from the harmonic modes at Γ. One soft mode can dominate that part in a cell.", "known_error": "These weren't themselves checked against measurements. In 356 oxide cells both constants were a median 2% above those of a method in VASP, whose static constant erred by about 25% against measured oxides. That one was 1.6 to 1.8 times too high for five of nine films with much La or Zr, and only 0.4 to 0.6 of the four highest measured constants, those of Nb₂O₅, SrTa₂O₆, LaLuO₃ and a bismuth borate.", "electronic_dielectric_constant": 3.7, "static_dielectric_constant": 15.6, "mean_born_charges_e": {"B": 2.08, "La": 4.09, "N": -2.29, "O": -2.1, "Si": 3.11}}, "notes_on_the_results": {"caution": ["In this cell, as last relaxed in r²SCAN+rVV10 by our DFT code, boron has only two neighbours within 2 Å at 2 of 23 sites. The learned potential's fast quench often leaves such atoms, which a real glass needn't have. In r²SCAN+rVV10, cells with them typically have a harmonic mode at 1,800 to 2,100 cm⁻¹, which cells without them lack."]}, "run_times": ["r²SCAN+rVV10 relaxation, perturbation theory with a field and Allen–Feldman sums in our DFT code (96 atoms): 411 s on 16 vCPUs (AMD EPYC)."]}